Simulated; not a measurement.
{"formula": "CoSe2", "space_group": "Pa-3", "property": "relaxed structure and ground state", "method": {"name": "r²SCAN+rVV10", "program": "dft", "in_general": "The crystal is relaxed with density functional theory in a plane-wave PAW code, using r²SCAN+rVV10, with spin. That is r²SCAN, a meta-GGA functional, with the nonlocal rVV10 term for dispersion forces. DFT starts from a learned potential's guess (PET-MAD or PET-OMat) where that lies near the starting structure, and from the starting structure too where the guess goes far. A few collinear magnetic orders are tried wherever a moment survives, and the relaxation keeps the starting symmetry unless such an order lowers it. All this is at 0 K, for perfectly ordered crystals, without zero-point energy, spin–orbit coupling or a Hubbard U.", "caveats": ["In our tests, without rVV10, r²SCAN made most magnetic metals' net moments too large, a few by over half. A weak moment can be several times too large, and even a large one may not be real.", "The ground state's runs didn't search the filling of the open d or f shell, so a state of lower energy, perhaps with a gap, may have been missed."]}, "notes": ["In our tests, without rVV10, r²SCAN made most magnetic metals' net moments too large, a few by over half. A weak moment can be several times too large, and even a large one may not be real."], "caution": "Some of these results are doubtful; see the notes after them.", "values": {"volume_Å3_per_atom": 16.7, "density_g_per_cm3": 7.19, "formation_energy_eV_per_atom": -0.358, "cohesive_energy_eV_per_atom": 3.82, "band_gap_eV": 0.0, "magnetic_order": "ferromagnetic", "net_spin_moment_μB_per_formula_unit": 1.0, "largest_atomic_spin_moment_μB": 1.09}, "structure": {"cell": {"a": 5.852}, "sites": [["Co", "4a", 0, 0, 0], ["Se", "8c", 0.3799, 0.3799, 0.3799]], "relaxed_in": "r²SCAN+rVV10", "starting_structure": "a measured one from the Crystallography Open Database", "before_relaxation": {"space_group": "Pa-3", "cell": {"a": 5.859}, "sites": [["Co", "4a", 0, 0, 0], ["Se", "8c", 0.3795, 0.3795, 0.3795]]}}, "measured": ["Measured at an unlisted temperature: a = 5.859 Å (Acta Chemica Scandinavica, 1969; COD 9012536). The relaxed volume is 0.4% smaller. In the measured cell, the relaxed fractional coordinates put every atom within 0.01 Å of its measured place."], "notes_on_the_results": {"notes": ["Relaxed CoSe₂: space group Pa-3, 12 atoms in the primitive cell, 16.70 Å³ per atom, 7.19 g/cm³", "Neighbours: Co has 6 Se at 2.44 Å [CoSe₆ octahedron, angles 85 to 95°]. Se has 1 Se at 2.43 Å and 3 Co at 2.44 Å.", "Formation energy: −0.358 eV per atom, from ferromagnetic fcc Co (space group Fm-3m, lower in r²SCAN+rVV10 than its usual form) and trigonal Se (space group P3_121).", "Magnetism: ferromagnetic, with a net moment of 1.00 μB per formula unit (μ₀M = 0.232 T). The moments within atomic spheres, whose radii are about 0.4 of each atom's shortest bond and so grow with it, are Co 1.09, Se −0.03 μB.", "This is the lowest state found from 13 collinear starts. On the structure relaxed from parallel spins, rougher runs with fewer k-points give the states these energies in meV per Co, by the share of Co–Co pairs that are opposed: parallel, 0; 1/4 at 4.14 Å and half at 5.85 Å, +52; 1/3 at 4.14 Å and 1/3 at 5.85 Å, +61; half at 4.14 Å and 2/3 at 5.85 Å, +90. With each relaxed and with the full k-points, the best other state of short period (2/3 at 4.14 Å and none at 5.85 Å) lies 99 meV per Co higher. An order that turns over less often, as with two layers up and two down, or unevenly, as with one spin in four, lies closer to parallel spins, at +52 meV per Co with the full k-points, but isn't counted as the best other state. The list leaves out further states, from +103 up.", "The Co ions lie on a symmetry axis with their d level partly filled, and no run started from a Jahn–Teller distortion that alternates from ion to ion. So r²SCAN+rVV10 could have missed a gap that needs such a distortion, or an order of the orbitals or charges.", "Band gap (r²SCAN+rVV10): none, as the valence and conduction bands overlap, by at least 0.38 eV. The density of states at the Fermi level, averaged over about 0.1 eV, is 0.28 per eV per atom. Its spin polarisation is 96%, in favour of the majority spin. It isn't a half-metal: the minority spin has a gap of 0.90 eV, but the Fermi level lies 0.08 eV above it."]}, "run_times": {"this_calculation": ["r²SCAN+rVV10 single point, 5 runs (12 atoms): from 9 s (54 k-points, spin-polarised) to 20 s (256 k-points, spin-polarised, light settings) on 4 vCPUs, summing to 73 s.", "r²SCAN+rVV10 single point, 13 runs (spin-polarised): from 9 s (12 atoms, 432 k-points) to 2.6 min (24 atoms, 216 k-points) on 16 vCPUs, summing to 7.2 min.", "r²SCAN+rVV10 relaxation, 5 runs (spin-polarised): from 15 s (12 atoms, 250 k-points, 5 steps) to 78 s (24 atoms, 216 k-points, 5 steps) on 16 vCPUs (AMD EPYC), summing to 3.8 min.", "r²SCAN+rVV10 single point (12 atoms, 128 k-points, spin-polarised, light settings): 18 s on 16 vCPUs (AMD EPYC).", "r²SCAN+rVV10 single point with band energies, 5 runs (12 atoms, 432 k-points, spin-polarised): from 10 s (bands at 14 k-points) to 51 s (bands at 2 k-points) on 16 vCPUs, summing to 1.8 min.", "Together these used 3.6 vCPU-hours."]}}